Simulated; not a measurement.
{"material": "rutile TiO₂ with 1 Al for Ti and 1 Cl for O in 8 formula units, in the lowest arrangement found, stress-free", "wanted": "its permittivity, soft modes and gap, as a capacitor's dielectric", "series": ["rutile TiO₂ with 1 Al for Ti in 8 formula units, made neutral, in the lowest arrangement found, stress-free: what makes it neutral changes", "rutile TiO₂ with n times 1 Al for Ti and 1 Cl for O, in the lowest arrangement found, stress-free: the share changes", "rutile TiO₂ with 1 M for Ti and 1 Cl for O in 8 formula units, in the lowest arrangement found, stress-free: M changes"], "method": "Plane-wave PAW DFT in VASP 6.6.1 (a patched build, r10 and r13), at 0 K and without spin, in a neutral periodic cell, Ti₇AlO₁₅Cl. It has a cutoff of 600 eV, mostly the GW potentials, a correction for Pulay stress, and 16 k-points, moved a quarter of a step off Γ. The learned potential PET-MAD relaxed all 5 distinct arrangements of the added and missing atoms. It then searched for distortions from 184 shaken starts, and PBEsol relaxed its lowest 6 minima and went on from the lowest. The arrangements had two searches, of which the second and longer favoured symmetric ones, and replaced the first only if PBEsol put it 3 meV per formula unit lower. Each functional relaxed the atoms and the lattice itself, and went on downhill wherever a vibration at Γ was unstable, alone or with a strain, whose stiffness was taken from the learned potential. So only distortions with this cell's period were tried. PBEsol had put 3 other forms of the rutile cell, with up to 1.1% less volume, within 2 meV per formula unit of its own, so r²SCAN+rVV10 and the LDA then relaxed them too. Since the functionals then had different forms of the rutile cell, PBEsol relaxed another functional's form too. That gave no minimum of this phase over 0.5 meV per formula unit below the one that each functional already had, which may be such a form itself. Each functional's values are for the lowest minimum of this phase that it reached, to within 0.5 meV per formula unit, and any force constants that it takes from PBEsol are for PBEsol's own relaxation of that form or of its start. Force constants are by central differences: along all 69 directions in PBEsol, and along the soft and polar ones (12 in r²SCAN+rVV10 and 15 in the LDA) in the others, with PBEsol's between the rest. Optical permittivities and Born charges are by perturbation theory, which VASP doesn't have for meta-GGAs. So each permittivity that is labelled r²SCAN+rVV10 has that functional's structure and forces, but PBEsol's optical part and Born charges on that structure. For fields of 1 MV/cm, the atoms are relaxed at fixed strain under the field's forces on their zero-field Born charges, with the symmetry that the field leaves. Gaps are on a finer mesh through Γ. A hybrid's is for the r²SCAN+rVV10 structure, as PBEsol's gap there plus the hybrid's change from it on a coarse mesh. The dielectric-dependent hybrid is PBE0 with its share of exact exchange set to 1 over PBEsol's mean optical permittivity there.", "definitions": "Permittivities are relative and at fixed strain, for one domain with classical ions at 0 K, and have no part from moving walls, hopping defects or carriers. a, b and c are the conventional axes of the ideal rutile structure, as this cell deforms them. Where it shears them, values along a, b and c are along the three perpendicular directions that lie nearest to them. A mean is a third of the trace. A numerical range is for every force constant being 0.1 eV/Å² stiffer or softer, and a permittivity is given as over a value where a direction that carries a dipole is too flat to resolve. The permittivity between two fields is the change in electric displacement over the change in field, each applied to the relaxed cell. An axis's soft mode is the lowest transverse vibration that gives at least a tenth of the ions' permittivity along it, or else the one that gives most. Where several give about a tenth, a slight change in the forces can change which that is. A negative frequency is an imaginary one. A polar distortion is one that allows a polarisation which the ions on their ideal sites wouldn't, and may be only a dopant's off-centring. Shifts are from the nearest ideal sites, less the anions' mean shift. Their polarisation has no part from the electrons, and includes that of the atoms that move around a dopant or vacancy, which isn't ferroelectricity. Space groups hold within 0.012 Å, and coordinations are Hoppe's effective ones. A cell's framework is the bonds of the cations on Ti's sites, up to 1.3 times each one's mean length. The cell counts as its phase while it keeps most of the ideal framework's bonds, gains few others, and keeps roughly its shape, so it may be tilted, distorted, or rebuilt around a dopant.", "known_errors": ["Against measurements, where the first method is judged by marks that were set beforehand. In these checks alone, a cell with any polar distortion counts as having a 1/ε of 0, since none of the measured crystals is ferroelectric.", "1/ε of rutile, anatase, SnO₂ and GeO₂ at room temperature, in r²SCAN+rVV10, PBEsol and the LDA: 7 values are off by a mean 27%, 31% and 21%, or with signs −23%, −31% and −19% (mark 20%). That misses.", "1/ε of rutile, titanates and BaZrO₃ under 50 K, in r²SCAN+rVV10, PBEsol and the LDA: 6 values are off by a mean 32%, 49% and 31%, or with signs −27%, −49% and −2.7% (mark 20%). That misses.", "1/ε between undoped oxides or their axes, in r²SCAN+rVV10, PBEsol and the LDA: 20 changes are off by 23%, 24% and 26% of their mean size (mark 50%); the sign is right in 20, 20 and 20 of 20 (mark 80%). That passes. Scored again afterwards, with each polar cell's own permittivity: 20 changes are off by 24%, 26% and 26% of their mean size; the sign is right in 20, 19 and 20 of 20.", "1/ε with doping or alloying, in rutile, perovskites and MgO, where Al in rutile has only a sign, in r²SCAN+rVV10, PBEsol and the LDA: 7 changes are off by 132%, 122% and 136% of their mean size (mark 50%); the sign is right in 8, 5 and 7 of 10 (mark 80%). That misses. Scored again afterwards, with each polar cell's own permittivity: 7 changes are off by 62%, 72% and 63% of their mean size; the sign is right in 8, 6 and 7 of 10.", "SrTiO₃'s permittivity between ±1 MV/cm at room temperature, from a fit that is probably extrapolated, and which of two directions in rutile a field lowers more, in r²SCAN+rVV10, PBEsol and the LDA: 1 value is off by 39%, 54% and 17%, or with signs 39%, 54% and 17% (mark 30%); the sign is right in 1, 1 and 1 of 1 (mark 100%). That misses.", "Undoped oxides' soft modes at room temperature, in r²SCAN+rVV10, PBEsol and the LDA: 11 values are off by a mean 17%, 27% and 15%, or with signs −14%, −27% and −9% (mark 15%). That misses.", "Undoped oxides' lattice constants at room temperature, in r²SCAN+rVV10, PBEsol and the LDA: 12 values are off by a mean 0.2%, 0.3% and 1.2%, or with signs −0.2%, −0.3% and −1.2% (mark 0.5%). That passes.", "Undoped oxides' optical permittivity, which for the first method is PBEsol's on its structure, in r²SCAN+rVV10, PBEsol and the LDA: 7 values are off by a mean 15%, 16% and 15%, or with signs 15%, 16% and 15% (mark 10%). That misses.", "Undoped oxides' gaps, mostly optical ones, in HSE06, the dielectric-dependent hybrid, r²SCAN+rVV10, PBEsol and the LDA: 18 values are off by a mean 8%, 6%, 29%, 42% and 40%, or with signs −2.6%, 3.0%, −29%, −42% and −40% (mark 10%); 11 changes are off by 38%, 20%, 38%, 48% and 43% of their mean size (mark 50%); the sign is right in 10, 11, 10, 9 and 10 of 11 (mark 80%). That passes.", "Undoped rutile TiO₂ is much too soft here. Its permittivity in r²SCAN+rVV10 is about 270 along a and 440 along c, against a measured 90 and 167 at room temperature, and 115 and 251 at 4 K (Samara and Peercy). So it probably turns polar too readily with strain or dopants. In PBEsol even the stress-free crystal distorts, by its vibration at (½, ½, ¼), which the real one doesn't.", "A ferroelectric cell's permittivity is that of one frozen domain. So a dopant or strain that makes it more polar can lower it here, and yet raise it at room temperature, by bringing the Curie point nearer. No such permittivity has a check against measurements.", "A finer k-mesh moved a soft mode's force constant by up to 0.1 eV/Å² in rutile, anatase and SrTiO₃, which is about 3% of a permittivity of 100, and 30% of one of 1,000. Equivalent axes can differ by as much. Four cases were repeated whole on finer meshes, which moved their gaps by under 1%.", "In the first 63 repeats in Quantum ESPRESSO, with other potentials, PBEsol's 1/ε differed by a median 3%. Soft crystals differed more: KTaO₃'s permittivity was about 330 here and 2,500 there, and BaO's 109 and 75.", "A doped cell is one arrangement, and not an average over them. So the arrangement, and the cell's shape, can decide the sign of a change, and of a trend with the share.", "The learned potential slightly favours polar forms. Of the first 135 cells that were searched again from another seed, two ended lower, by 1 and 4 meV per formula unit. "], "doubts": ["Some of these results are doubtful; see the notes after them."], "static_permittivity_along_a_b_c": {"r²SCAN+rVV10": [240, 240, 77.7], "PBEsol": [61.9, 61.9, 83.4], "LDA": [176, 176, 81.5]}, "mean_static_permittivity": {"r²SCAN+rVV10": 186, "PBEsol": 69.1, "LDA": 144}, "principal_static_permittivities": {"r²SCAN+rVV10": [54.0, 77.7, 425], "PBEsol": [28.5, 84.8, 94.0], "LDA": [66.1, 81.5, 285]}, "optical_permittivity_along_a_b_c": {"PBEsol on the r²SCAN+rVV10 structure": [6.62, 6.62, 7.78], "PBEsol": [6.11, 6.11, 7.28], "LDA": [6.76, 6.76, 7.91]}, "along each form's most polarisable axis (b in r²SCAN+rVV10 and the LDA, by r²SCAN+rVV10's values; c in PBEsol)": {"static_permittivity's_numerical_range": {"r²SCAN+rVV10": [200, 312], "PBEsol": [81.3, 85.7], "LDA": [158, 199]}, "permittivity_between_fields_of_±1_MV_per_cm": {"r²SCAN+rVV10": 139, "PBEsol": 82.0, "LDA": 136}, "polarisation_gained_in_each_field_uC_per_cm2": {"r²SCAN+rVV10": [13.04, 11.47], "PBEsol": [6.85, 7.49], "LDA": [12.47, 11.45]}, "energy_stored_in_each_field_J_per_cm3": {"r²SCAN+rVV10": [5.42, 4.73], "PBEsol": [3.31, 3.73], "LDA": [5.55, 5.18]}}, "soft_mode_along_a_b_c_per_cm": {"r²SCAN+rVV10": [46, 46, 132], "PBEsol": [62, 62, 123], "LDA": [57, 57, 126]}, "its_share_of_the_ions'_permittivity": {"r²SCAN+rVV10": [0.57, 0.57, 0.23], "PBEsol": [0.31, 0.31, 0.26], "LDA": [0.36, 0.36, 0.25]}, "the_cell's_lowest_and_highest_optical_vibration_per_cm": {"PBEsol": [62, 790]}, "gap_eV": {"r²SCAN+rVV10": 2.26, "PBEsol": 2.13, "LDA": 1.83, "HSE06": 3.43, "dielectric-dependent hybrid": 3.18}, "dielectric-dependent_hybrid's_share_of_exact_exchange": 0.143, "space_group": {"r²SCAN+rVV10": "Imm2, whose arrangement is itself polar", "PBEsol": "Cm, whose arrangement is itself polar", "LDA": "Imm2, whose arrangement is itself polar"}, "a_b_c_A": {"r²SCAN+rVV10": [4.639, 4.639, 2.967], "PBEsol": [4.679, 4.679, 2.958], "LDA": [4.592, 4.592, 2.945]}, "angles_deg": {"r²SCAN+rVV10": [90.0, 90.0, 93.0], "PBEsol": [89.8, 89.8, 86.0], "LDA": [90.0, 90.0, 92.7]}, "volume_per_formula_unit_A3": {"r²SCAN+rVV10": 31.88, "PBEsol": 32.3, "LDA": 31.02}, "mean_polar_shift_of_Ti_along_a_b_c_A": {"r²SCAN+rVV10": [0.077, -0.077, 0.0], "PBEsol": [-0.091, -0.091, -0.056], "LDA": [0.079, -0.079, 0.0]}, "polarisation_of_the_ions'_shifts_by_formal_charges_uC_per_cm2": {"r²SCAN+rVV10": 12.5, "PBEsol": 25.5, "LDA": 13.5}, "what_explains_them_in_r²SCAN+rVV10": {"by_element": {"Al": {"mean_bond_A": 1.903, "shortest_bond_A": 1.79, "coordination": 5.3, "largest_shift_A": 0.31, "mean_PBEsol_born_charge_along_a_b_c_e": [3.34, 3.34, 3.86]}, "Ti": {"mean_bond_A": 1.946, "shortest_bond_A": 1.791, "coordination": 5.5, "largest_shift_A": 0.35, "mean_PBEsol_born_charge_along_a_b_c_e": [5.8, 5.8, 7.06]}, "Cl": {"largest_shift_A": 0.13, "mean_PBEsol_born_charge_along_a_b_c_e": [-1.01, -1.01, -1.44]}, "O": {"largest_shift_A": 0.14, "mean_PBEsol_born_charge_along_a_b_c_e": [-2.86, -2.86, -3.45]}}, "framework's_bonds": {"ideal": 48, "lost": 0, "new": 0}, "valence_edge": {"over_the_mean_potential_at_the_oxygen_cores_eV": 122.8, "elements'_shares": {"O": 0.91, "Cl": 0.07}}, "conduction_edge": {"over_the_mean_potential_at_the_oxygen_cores_eV": 125.06, "elements'_shares": {"Ti": 0.92, "O": 0.07}}}, "changes": {"from": "rutile TiO₂, stress-free", "1000 over the mean static permittivity": {"r²SCAN+rVV10": 2.3, "PBEsol": 12.4, "LDA": 2.8, "methods_agree_on_the_sign": "yes"}, "the permittivity between fields of ±1 MV/cm along the most polarisable axis": {"r²SCAN+rVV10": -165.0, "PBEsol": -333.0, "LDA": -136.0, "methods_agree_on_the_sign": "yes"}, "the gap, in eV": {"r²SCAN+rVV10": 0.05, "PBEsol": 0.26, "LDA": -0.01, "HSE06": 0.03, "dielectric-dependent hybrid": 0.18, "methods_agree_on_the_sign": "too close to tell"}}, "r²SCAN+rVV10_structure": {"cell_A": [[4.516, 4.516, 0.0], [4.758, -4.758, 0.0], [-4.637, 0.121, -5.935]], "fractional_positions": {"Al": "0.3750 0.8264 0.7500", "Ti": "0.1299 0.6570 0.2599; 0.8750 0.3556 0.7500; 0.2355 0.2772 0.4710; 0.6201 0.1471 0.2401; 0.9954 0.9829 0.9908; 0.7546 0.7422 0.5092; 0.5145 0.5563 0.0290", "Cl": "0.3750 0.1582 0.7500", "O": "0.3750 0.5604 0.7500; 0.0583 0.7312 0.5025; 0.4442 0.7312 0.5025; 0.1135 0.3119 0.2270; 0.1280 0.9399 0.2561; 0.1956 0.5126 0.0024; 0.8750 0.0697 0.7500; 0.8750 0.6807 0.7500; 0.5544 0.2602 0.4976; 0.9433 0.2602 0.4976; 0.6220 0.4338 0.2439; 0.3058 0.9788 0.9975; 0.6917 0.9788 0.9975; 0.6365 0.8350 0.2730; 0.8067 0.5126 0.0024"}}, "notes_on_the_results": {"doubts": ["The rutile cell ends in another form in PBEsol than in r²SCAN+rVV10 and the LDA, so their values are for different structures, in which some distances differ by about 1.1 Å or more, even at one volume.", "In r²SCAN+rVV10 a vibration that carries a dipole is so soft that the static permittivity along each form's most polarisable axis (b in r²SCAN+rVV10 and the LDA, by r²SCAN+rVV10's values; c in PBEsol) is uncertain by more than 20%.", "The functionals differ more than twofold on the static permittivity along each form's most polarisable axis (b in r²SCAN+rVV10 and the LDA, by r²SCAN+rVV10's values; c in PBEsol).", "The functionals differ more than twofold on the polarisation of its ions' shifts, so their static permittivities are for different states.", "In r²SCAN+rVV10, PBEsol and the LDA the cell is polar, so its permittivity may be a frozen ferroelectric's, and far from that at room temperature."]}, "run_times": ["a search with the learned potential PET-MAD, 4 runs (24 atoms): 73 to 128 s each on 16 vCPUs (AMD EPYC, Intel Xeon).", "a search with the learned potential PET-MAD, 4 runs (24 atoms): 96 to 220 s each on 32 vCPUs (AMD EPYC, Intel Xeon).", "PBEsol relaxation in VASP, 27 runs (24 atoms): 53 to 1,114 s each on 16 vCPUs (AMD EPYC, Intel Xeon).", "PBEsol forces on displaced atoms in VASP, 32 runs (24 atoms): 528 to 1,262 s each on 16 vCPUs (AMD EPYC, Intel Xeon).", "r²SCAN+rVV10 relaxation in VASP, 9 runs (24 atoms): 315 to 1,607 s each on 16 vCPUs (AMD EPYC, Intel Xeon).", "PBEsol permittivity and Born charges by perturbation theory in VASP, 5 runs (24 atoms): 448 to 1,262 s each on 16 vCPUs (AMD EPYC, Intel Xeon).", "r²SCAN+rVV10 forces on displaced atoms in VASP, 15 runs (24 atoms): 541 to 983 s each on 16 vCPUs (AMD EPYC, Intel Xeon).", "LDA relaxation in VASP, 8 runs (24 atoms): 72 to 710 s each on 16 vCPUs (AMD EPYC, Intel Xeon).", "LDA forces on displaced atoms in VASP, 12 runs (24 atoms): 71 to 976 s each on 16 vCPUs (AMD EPYC, Intel Xeon).", "r²SCAN+rVV10 relaxation under constant forces in VASP, 4 runs (24 atoms): 870 to 1,727 s each on 16 vCPUs (AMD EPYC, Intel Xeon).", "r²SCAN+rVV10 levels on a fine mesh in VASP (24 atoms): 592 s on 16 vCPUs (AMD EPYC).", "PBEsol relaxation under constant forces in VASP, 2 runs (24 atoms): 190 to 343 s each on 16 vCPUs (AMD EPYC, Intel Xeon).", "PBEsol levels on a fine mesh in VASP, 6 runs (24 atoms): 143 to 316 s each on 16 vCPUs (AMD EPYC, Intel Xeon).", "LDA permittivity and Born charges by perturbation theory in VASP (24 atoms): 1,646 s on 16 vCPUs (Intel Xeon).", "LDA relaxation under constant forces in VASP, 2 runs (24 atoms): 343 to 489 s each on 16 vCPUs (AMD EPYC).", "LDA levels on a fine mesh in VASP (24 atoms): 262 s on 16 vCPUs (AMD EPYC).", "HSE06 single point in VASP, 5 runs (24 atoms): 452 to 670 s each on 32 vCPUs (AMD EPYC, Intel Xeon).", "dielectric-dependent hybrid single point in VASP (24 atoms): 543 s on 32 vCPUs (AMD EPYC)."]}